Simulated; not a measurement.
{"formula": "AgAsS2", "space_group": "C2/c", "property": "relaxed structure and formation energy", "method": {"name": "r²SCAN", "program": "dft", "known_error": "On compounds other than oxides and halides in our tests, it missed measured formation enthalpies by 0.06 eV per atom and volumes by 1.6% on average. Its competing phases and elements may have used any of our builds. Put on one zero, their energies agreed within 0.13 meV per atom in nine of ten, but about one magnetic run in fifty ended in another state."}, "notes": ["A learned potential took the relaxation's first steps, and DFT finished it. No distortion of lower symmetry was looked for, except any that an order of spins or orbitals brings, so the crystal may be unstable against one.", "The hull is built from a list of measured and predicted phases of these elements, in the same method. Most of those were relaxed by a learned potential and then loosely by DFT, which in a few left the potential's cell as it was.", "In our tests the cohesive energies of 22 transition metals missed by 0.4 eV per atom on average, and a compound carries its elements' errors in proportion.", "A label such as Ag1 counts that element's sites, in the structure's order.", "A crystal with this formula and space group has been made, but this one began from another, predicted structure, and needn't have the same arrangement of atoms.", "The formation energy is relative to fcc Ag, black As (not its usual form) and orthorhombic S₈.", "r²SCAN puts Cu's and Ag's filled d levels too high, so such a compound's gap is typically 0.6 to 1.1 eV too narrow, and can close."], "structure": {"cell": {"a": 12.725, "b": 4.518, "c": 12.698, "beta": 93.53}, "sites": [["Ag", "4a", 0, 0, 0], ["Ag", "4e", 0, 0.421, 0.25], ["As", "8f", 0.2309, 0.067, 0.8612], ["S", "8f", 0.1012, 0.36, 0.9116], ["S", "8f", 0.1548, 0.077, 0.198]], "relaxed_in": "r²SCAN", "before_relaxation": {"source": "a calculated one from the Open Quantum Materials Database", "space_group": "C2/c", "cell": {"a": 12.724, "b": 4.564, "c": 12.83, "beta": 94.7}, "sites": [["Ag", "4a", 0, 0, 0], ["Ag", "4e", 0, 0.4335, 0.25], ["As", "8f", 0.2347, 0.0521, 0.862], ["S", "8f", 0.1049, 0.3477, 0.9124], ["S", "8f", 0.1533, 0.0888, 0.1981]]}}, "values": {"formation_energy_eV_per_atom": -0.174, "energy_above_hull_meV_per_atom": 0, "cohesive_energy_eV_per_atom": 3.09, "band_gap_eV": 1.8, "gap_is_direct": false, "least_direct_gap_eV": 1.91, "density_g_per_cm3": 4.5, "volume_Å3_per_atom": 22.77, "magnetic_order": "none", "dimensions_of_bonding": 3, "is_polar": false, "nearest_neighbours_Å": {"As–S": 2.24, "Ag–S": 2.4}, "neighbours": {"Ag1": "6 S (2 at 2.40, 2 at 3.12 and 2 at 3.38 Å, the nearest two 180° apart)", "Ag2": "4 S (2 at 2.55 and 2 at 2.62 Å) [AgS₄, with angles of 95, 107, 112 and 134°]", "As": "3 S (1 at 2.24, 1 at 2.32 and 1 at 2.33 Å) [AsS₃ trigonal pyramid]", "S1": "1 As at 2.24 Å and 3 Ag (1 at 2.40, 1 at 2.55 and 1 at 3.38 Å)", "S2": "2 As at 2.32 and 2.33 Å (104° apart) and 2 Ag at 2.62 and 3.12 Å"}, "shortest_distances_of_other_pairs_Å": {"Ag–As": 3.53, "Ag–Ag": 3.7}, "lowest_mixture_of_other_formulas": [{"formula": "Ag3AsS3", "space_group": "C2/c", "share_of_atoms": 0.583, "formation_energy_eV_per_atom": -0.17, "structure_is_from": "the Materials Project"}, {"formula": "As2S3", "space_group": "P2_1/c", "share_of_atoms": 0.417, "formation_energy_eV_per_atom": -0.168, "structure_is_from": "the Materials Project"}], "energy_above_that_mixture_meV_per_atom": -5}, "measured": ["Measured on AgAsS2 (phase not stated): band gap 2.11 eV (295 K, indirect, polarization parallel to crystal axis, indirect absorption edge).", "Measured on AgAsS2 (phase not stated): band gap 2.08 eV (295 K, indirect, polarization perpendicular to crystal axis, indirect absorption edge).", "Measured on AgAsS2 (smithite, C2/c): density 4.9 g/cm³.", "Measured on AgAsS2 (smithite, C2/c): density 4.88 g/cm³ (directly measured on mineral).", "Measured on AgAsS2 (phase not stated): smallest direct gap 2.14 eV (293 K, photoconductivity spectral maximum).", "Measured on AgAsS2 (R-3): volume 21.44 Å³/atom (diffraction)."], "notes_on_the_results": {"notes": ["Through its 6 S, Ag1 shares edges with 4 Ag, and corners with 2 Ag (Ag–S–Ag 112°) and 8 As. Through its 4 S, Ag2 shares edges with 2 Ag, and corners with 2 Ag (Ag–S–Ag 112°) and 6 As. Through its 3 S, As shares corners with 7 Ag and 2 As (As–S–As 104°).", "Another structure of this formula, a measured one (COD 9008166) in space group R-3, lies 3 meV per atom below the crystal, which counts as a tie, and its volume is about 3% smaller.", "No moments survive from a start with parallel spins.", "The band gap is indirect, from a point near k = (0.01, 0.32, −0.07) to a point near k = (0.88, 0.18, 0.12). The least direct gap lies at Γ. Here k is in the reciprocal axes of the conventional cell."]}, "run_times": {"relaxation_and_ground_state": ["The learned potential PET-MAD, first guess at the structure, which DFT may not use (16 atoms): 15 s on 4 vCPUs (AMD EPYC).", "r²SCAN single point (16 atoms, 24 k-points, spin-polarised): 24 s on 4 vCPUs (AMD EPYC).", "r²SCAN single point (16 atoms, 108 k-points): 10 s on 16 vCPUs (AMD EPYC).", "r²SCAN relaxation (16 atoms, 24 k-points, 8 steps): 10 s on 16 vCPUs (AMD EPYC).", "r²SCAN single point with band energies, 3 runs (16 atoms, 24 k-points): from 6 s (bands at 41 k-points) to 13 s (bands at 63 k-points) on 16 vCPUs (AMD EPYC), summing to 29 s.", "Together these used 16 vCPU-minutes."]}}